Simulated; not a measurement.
{"formula": "CaCu4Al6", "space_group": "P-6m2", "property": "orbital make-up of the electronic states", "method": {"name": "r²SCAN, with Löwdin's projections of the states", "program": "our DFT code", "known_error": "In our tests on 61 crystals, our DFT code and VASP agreed within 0.05 eV on a centre and 1 point on a share nine times in ten, but another choice of orbitals often changes a share by 10 to 60% of itself, and typically moves a centre by 0.1 eV, or by 0.3 for an early metal's d and 0.7 for a metal's p."}, "notes": ["Our DFT code projects the states on free atoms' orbitals, made orthogonal by Löwdin's method, and our own script averages over energy, so counts and shares are approximate.", "A shell's centre is the mean energy of the middle 80% of its filled states, over all its element's atoms, and its marks are the means around their 10% and 90% points. Its count includes its share of the bonds, so a formally empty shell has one too.", "Energies are from the Fermi level, and states are counted down to −12 eV, or −17 for Al 3p. A shell may have gaps between its marks, so its centre is a mean and needn't be a level. Weight in a distant band can pull a mark far out, and the centre too.", "Densities of states are of both spins, and are converged to about 5%, except beside narrow peaks and in dips. Those at the Fermi level are averaged over about 0.1 eV, so beside a steep edge they take in its tail.", "The rest of the states lies in shells that aren't named, such as most elements' outer s, or in no orbital, as between the atoms. Most metals' empty p shells aren't projected on, so their neighbours' counts and shares take in part of that weight.", "The empty d shell of Ca is projected on for the shares, and not for the counts.", "The d shell of Ca is wide enough to take in part of the neighbours' states, so its weight at the Fermi level can be too high."], "structure": {"cell": {"a": 7.019, "c": 4.003}, "sites": [["Ca", "1a", 0, 0, 0], ["Cu", "1c", "1/3", "2/3", 0], ["Cu", "3k", 0.7904, 0.2096, 0.5], ["Al", "3j", 0.534, 0.466, 0], ["Al", "3k", 0.2016, 0.7984, 0.5]], "relaxed_in": "r²SCAN", "starting_structure": "a calculated one from the Alexandria database"}, "values": {"filled_shells": {"Cu 3d": {"electrons_per_atom": 9.7, "centre_eV": -4.06, "lower_mark_eV": -5.1, "upper_mark_eV": -3.1}, "Al 3p": {"electrons_per_atom": 2.5, "centre_eV": -3.85, "lower_mark_eV": -8.0, "upper_mark_eV": -0.8}}, "states_at_the_fermi_level_per_eV_per_atom": 0.27, "mean_states_per_eV_per_atom_in_ranges_from_the_fermi_level": {"−1.5 to 0 eV": 0.3, "−0.3 to 0 eV": 0.25, "0 to 0.3 eV": 0.23, "0 to 1.5 eV": 0.25}, "shares_at_the_fermi_level_percent": {"Al 3p": 52, "Ca 3d": 10, "Cu 3d": 8, "the rest": 30}, "states_at_the_fermi_level_per_eV_per_atom_of_its_element": {"Ca 3d": 0.29, "Cu 3d": 0.059, "Al 3p": 0.26}}, "ground_state": {"method": "r²SCAN", "program": "our DFT code", "energy_above_hull_meV_per_atom": 21, "magnetic_order": "none"}, "notes_on_the_results": {"notes": ["Within 1.5 eV of the Fermi level the density of states, per eV and atom and averaged over about 0.1 eV, is highest (0.40) at the lower end of that range. Within 1.5 eV of the Fermi level it is lowest (0.20) at +0.30 eV."]}, "run_times": {"this_property": ["Our DFT code, r²SCAN single point with density of states, 2 runs (11 atoms, 324 k-points, 1,936-point k-mesh for the density of states): 21 to 23 s each on 16 vCPUs (AMD EPYC).", "Of these, the runs added for the analysis of the shells (methods run: r²SCAN) used 5.6 vCPU-minutes.", "Of these, the runs added for the analysis of the Fermi level (methods run: r²SCAN) used 6.1 vCPU-minutes.", "A calculation may also rest on runs that weren't added for it."]}}